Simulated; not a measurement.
{"formula": "La2PtGa8", "space_group": "P4/mmm", "property": "optical response and colour of a metal", "method": {"name": "r²SCAN", "program": "dft", "known_error": "In our tests on 21 metals, its reflectance near 633 nm missed the measured one by 4 percentage points in the median, but by 19 to 28 in copper, TiN and AuAl₂, and in an earlier test by 38 in VN."}, "notes": ["The spectrum is that of independent particles, without local fields or spin–orbit coupling. The free electrons' damping isn't calculated, but taken as 0.1 eV. The transitions between bands are smeared by 0.1 eV, and their lifetimes, which would smooth peaks and dips, are left out.", "A reflectance is a flat surface's at normal incidence, and the colour is that of its mirror reflection in daylight. They and ε are means over polarisations. The film is free-standing and has that mean ε, and the sunlight is AM1.5G. The sphere is far smaller than the wavelength, and a value for a range is a mean over photon energy. The dip is the lowest clear local minimum from 390 to 750 nm, and its place is only rough.", "r²SCAN misplaces the f levels of La, so the transitions from or to them are unreliable.", "The lowest plasmon is taken as the first energy at which ε₁ rises through zero with an ε₂ under 2, or under 5 if that zero is sharp. The strongest peak of energy loss can lie far higher. Over 8 eV ε₁ often grazes zero, so the plasmon can be many eV wide, and another zero could have counted. Its energy hasn't been tested against measurement."], "values": {"unscreened_plasma_energy_of_free_electrons_eV": 4.6, "least_unscreened_plasma_energy_over_polarisations_eV": 2.99, "polarisation_of_plasmon_and_onset": "across c", "lowest_plasmon_eV": 13.56, "interband_onset_eV": null, "reflectance_percent": {"450 nm": 68, "550 nm": 68, "633 nm": 64, "650 nm": 63}, "permittivity_at_633_nm": {"ε1": -5.2, "ε2": 28}, "dip_in_reflectance": {"wavelength_nm": 670, "reflectance_percent": 63}, "interband_ε2": {"0.5 eV": 85, "0.75 eV": 49, "1 eV": 41, "1.25 eV": 36, "1.5 eV": 32, "2 eV": 28, "3 eV": 9.3, "5 eV": 8.3}, "plasmonic_quality_−ε1/ε2_at_633_nm": 0.19, "colour_CIELAB": {"L*": 86, "a*": -3, "b*": 0, "C*": 3}, "sunlight_absorbed_by_an_opaque_piece_percent": 32, "daylight_through_a_10_nm_film_percent": 15, "width_of_hyperbolic_range_eV": 0.0, "absorption_of_a_small_sphere_in_water_um2_per_um3": {"400 to 700 nm": 14, "700 to 1350 nm": 3.9}, "mean_interband_ε2_from_800_to_2500_nm": 45}, "structure": {"cell": {"a": 4.433, "c": 11.518}, "sites": [["La", "2g", 0, 0, 0.305], ["Pt", "1a", 0, 0, 0], ["Ga", "2e", 0, 0.5, 0.5], ["Ga", "2h", 0.5, 0.5, 0.2914], ["Ga", "4i", 0, 0.5, 0.1181]], "relaxed_in": "r²SCAN", "starting_structure": "a guess, made by putting other elements into a structure that a learned potential had relaxed, and scaling its cell"}, "ground_state": {"method": "r²SCAN", "program": "dft", "energy_above_hull_meV_per_atom": 157, "magnetic_order": "none"}, "notes_on_the_results": {"notes": ["The free electrons' plasma energy is 4.60 eV (5.2 across c and 3.0 along c). The plasmon is given for light polarised across c, where the crystal conducts best. With the transitions between bands, the lowest plasmon lies at 13.56 eV, where that polarisation's ε₁ rises through zero and ε₂, with the free electrons' part, is 0.38.", "For light polarised across c, the ε₂ of the transitions between bands is already over 1 at 0.3 eV, the lowest energy that is looked at, so no onset is given. A clear window, in which it stays under 1 just above the plasmon, is looked for only where the plasmon lies under 5 eV.", "At 633 nm, by axis, ε is −11 + 24i across c and 5.5 + 34i along c. Depending on the polarisation, it reflects 66% across c and 60% along c, a contrast of 6 points.", "The absorption of a small sphere of it in water has no strong, clear peak between 0.5 and 5 eV, but rises to 62 μm² per μm³ by 5 eV. The sphere's plasmon needs ε₁ near −3.5 and a small ε₂.", "From 0.74 eV to 1.11 eV, ε₁ is negative for one polarisation and positive for another, and that is the widest of several such stretches. But to count as hyperbolic it has to be larger in size than ε₂ in both, and no such range is 0.05 eV wide. Within that stretch it comes nearest at 0.88 eV, where ε is −39 + 42i across c and 12 + 54i along c."]}, "run_times": {"this_property": ["r²SCAN single point with independent-particle optics (11 atoms, 256 k-points, 128-point k-mesh for the optics, 168 bands, k·p interpolation between the k-points): 2.0 min on 4 vCPUs (AMD EPYC)."]}}